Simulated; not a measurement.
{"material": "Pd(001) on BeAl₂O₄(101) (olivine structure)", "family": "metal films on oxides and halides", "design": {"metal": "Pd(001)", "substrate": "BeAl2O4(101)"}, "interface": "Pd(001) on BeAl₂O₄(101) (olivine structure)", "metal_structure": "fcc", "model": "A clean film on a clean face, at 0 K. It is strained to a common cell with at least six of its atoms to a layer, and never to a smaller one or a multiple of that, even where the two lattices match, so it usually meets the face at many different sites. The work of adhesion is the work to part them, or twice the metal's surface energy if that is less. The contact angle follows from it by the Young–Dupré equation.", "method": "r²SCAN+rVV10 with PAW at 450 eV, in the DFT code. The learned potential PET-MAD searched for the face's reconstruction and the film's placing, and DFT relaxed the lowest that it found, with the ceramic's lower half held and the film's outer layers rigid. There is no dipole correction. Each material's crystal and surface energy, and an insulator's band edges, were calculated once beforehand, and aren't among this design's timed runs.", "check_against_measurements": {"summary": "The work of adhesion was compared with published wetting, mostly read at second hand (Harding 1970, Ogino 1973, Li 1992, Gladkikh 2015, and others). Nearly all is of liquid drops, whose works were divided by 0.78, the median ratio of the liquids' measured tensions to the calculated surface energies. On 46 pairs, changes were 0.73 J/m² off, against 0.84 for predicting none, but changes of substrate alone were no better than predicting none, and Fe, Co and Ni on silica came out about 1 J/m² too low. So the least change is supported only for a change of metal. A single contact angle, fitted to all pairs, does better, at 0.60. Pairs that reacted in the laboratory were left out, though some are allowed here, such as Ti on MgO. The angle was not scored, and the height and the barrier are unchecked. Three pairs that were found later, on Y₂O₃ and BaTiO₃, were missed by 0.4 to 0.6 J/m², and leave those figures nearly as they are. Only 16 of the listed crystals were compared, so the rest are unchecked, as are films of Sb, Bi and compounds.", "properties": {"work of adhesion": {"bar": "missed, with an error in a change of 0.73 J/m² where at most 0.45 was allowed, and 73% of signs right where 80% were needed", "least_change_taken_as_resolved": "0.8 J/m²"}}, "failed": {"a work of adhesion's change between two substrates": "an error in a change of 0.68 J/m², against a bar of 0.45 and 0.60 for predicting no change"}}, "known_limit": "The work to part is the strained film's, while the metal's surface energy is the unstrained one. The contact angle, the cap on the work of adhesion and any interface energy therefore mix the two, and may be biased where the strain changes the film's area by over 5%, as it does in this cell. The size of that bias wasn't calculated.", "caution": "Some of these results are doubtful; see the notes after them.", "work_of_adhesion_J_per_m2": 1.49, "work_to_part_J_per_m2": 1.49, "work_to_part_before_sides_relax_J_per_m2": 2.04, "work_to_part_by_PET_MAD_J_per_m2": 1.08, "given_back_as_sides_relax_J_per_m2": {"film": 0.03, "ceramic": 0.52}, "contact_angle_degrees": 107, "metal_surface_energy_J_per_m2": 2.1, "ceramic_surface_energy_mean_of_both_faces_J_per_m2": 2.5, "first_layer_above_highest_ceramic_atom_angstrom": 1.32, "first_layer_to_nearest_ceramic_atom": {"Pd–Be": {"least_angstrom": 2.36, "mean_angstrom": 3.11, "film_atoms": 8, "film_atoms_near_the_least": 5, "near_means_within_angstrom": 0.35}, "Pd–O": {"least_angstrom": 2.09, "mean_angstrom": 2.61, "film_atoms": 8, "film_atoms_near_the_least": 4, "near_means_within_angstrom": 0.35}, "Pd–Al": {"least_angstrom": 2.95, "mean_angstrom": 3.24, "film_atoms": 8, "film_atoms_near_the_least": 5, "near_means_within_angstrom": 0.35}}, "in_the_top_angstrom_of_a_cell_of_the_bare_face": "2 Be and 4 O", "area_angstrom2": 56.7, "film_principal_strains": [-0.0072, -0.0577], "angle_as_laid_between_film_shortest_in_plane_bond_and_face_shortest_repeat_degrees": 0.0, "k_mesh": [5, 3, 1], "electron_barrier_with_HSE06_edges_eV": 5.23, "ceramic_HSE06_gap_on_its_mesh_eV": 8.39, "barrier_range_over_the_middle_atoms_eV": 0.58, "barrier_definition": "The bulk's HSE06 conduction edge, lined up on the electrostatic potential at the slab's middle atoms, less the slab's r²SCAN+rVV10 Fermi level. The range is the span of those atoms' line-ups. That span is between single sites of a thin, relaxed slab, and isn't the mean's error. In 173 test designs the innermost atoms alone moved the mean by at most about 0.25 eV.", "bulk_HSE06_and_r2SCAN_edges_seconds_on_16_CPUs": 66, "crystals": ["BeAl₂O₄ is indexed in Pnma, with a = 9.386 Å, b = 5.464 Å, c = 4.415 Å, as DFT relaxed it. It started from the Crystallography Open Database's entry 9005861, which PET-MAD relaxed first."], "structure_relaxed_by_PET_MAD": {"cell_angstrom": [[0.0, 5.464, 0.0], [-10.372, 0.0, 0.0], [0.0, 0.0, 30.637]], "elements": ["Be", "O", "O", "Be", "O", "O", "Al", "Al", "O", "O", "O", "O", "Al", "Al", "Al", "Al", "O", "O", "O", "O", "Al", "Al", "O", "O", "Be", "O", "O", "Be", "Be", "O", "O", "Be", "O", "O", "Al", "Al", "O", "O", "O", "O", "Al", "Al", "Al", "Al", "O", "O", "O", "O", "Al", "Al", "O", "O", "Be", "O", "O", "Be", "Be", "O", "O", "Be", "O", "O", "Al", "Al", "O", "O", "O", "O", "Al", "Al", "Al", "Al", "O", "O", "O", "O", "Al", "Al", "O", "O", "Be", "O", "O", "Be", "Pd", "Pd", "Pd", "Pd", "Pd", "Pd", "Pd", "Pd", "Pd", "Pd", "Pd", "Pd", "Pd", "Pd", "Pd", "Pd", "Pd", "Pd", "Pd", "Pd", "Pd", "Pd", "Pd", "Pd", "Pd", "Pd", "Pd", "Pd", "Pd", "Pd", "Pd", "Pd"], "positions_angstrom": [[-4.685, 1.367, 5.5], [-4.823, 5.427, 5.797], [-4.823, 2.772, 5.797], [-7.535, 1.367, 6.229], [-9.052, 1.366, 6.188], [-9.594, 4.098, 6.244], [-0.918, 4.098, 6.787], [-5.936, 4.099, 6.508], [-2.63, 4.099, 6.742], [-2.621, 1.367, 6.972], [-7.116, 0.022, 6.949], [-7.116, 2.711, 6.95], [-9.011, 5.452, 7.374], [-9.011, 2.744, 7.374], [-3.685, 5.45, 7.411], [-3.685, 2.748, 7.412], [-0.466, 5.404, 7.964], [-0.466, 2.792, 7.964], [-4.872, 4.099, 7.986], [-4.85, 1.367, 8.235], [-1.513, 1.366, 8.574], [-6.643, 1.367, 8.639], [-8.539, 1.366, 8.664], [-8.842, 4.098, 8.751], [-0.083, 4.098, 8.95], [-2.877, 0.082, 9.176], [-2.877, 2.651, 9.176], [-5.576, 4.098, 9.389], [-3.826, 1.367, 9.554], [-6.537, 5.368, 9.787], [-6.537, 2.829, 9.787], [-9.226, 1.366, 10.092], [-0.539, 1.366, 10.186], [-0.815, 4.098, 10.292], [-2.761, 4.098, 10.375], [-7.964, 4.098, 10.407], [-4.586, 4.098, 10.731], [-4.471, 1.366, 10.99], [-8.955, 0.085, 11.11], [-8.955, 2.647, 11.11], [-0.453, 0.0, 11.482], [-0.453, 2.732, 11.482], [-5.639, 0.0, 11.482], [-5.639, 2.732, 11.482], [-2.329, 5.378, 11.869], [-2.329, 2.82, 11.869], [-6.8, 4.098, 11.966], [-6.691, 1.366, 12.232], [-3.322, 1.367, 12.557], [-8.518, 1.367, 12.603], [-0.095, 1.366, 12.686], [-0.373, 4.099, 12.799], [-2.047, 4.099, 12.863], [-4.736, 0.093, 13.177], [-4.736, 2.639, 13.177], [-7.473, 4.098, 13.4], [-5.699, 1.366, 13.583], [-8.414, 5.382, 13.779], [-8.414, 2.814, 13.78], [-0.763, 1.366, 14.076], [-2.423, 1.367, 14.203], [-2.723, 4.099, 14.292], [-4.653, 4.098, 14.356], [-9.782, 4.099, 14.433], [-6.448, 4.099, 14.716], [-6.387, 1.367, 14.985], [-0.453, 0.084, 15.084], [-0.455, 2.653, 15.082], [-2.304, 0.008, 15.514], [-2.306, 2.728, 15.513], [-7.6, -0.001, 15.546], [-7.599, 2.735, 15.546], [-4.161, 5.412, 15.956], [-4.164, 2.792, 15.957], [-8.7, 4.098, 15.967], [-8.626, 1.367, 16.194], [-5.286, 1.367, 16.47], [-10.351, 1.373, 16.371], [-1.822, 1.367, 16.711], [-2.193, 4.099, 16.737], [-3.782, 4.103, 16.887], [-6.473, 0.009, 17.098], [-6.472, 2.722, 17.101], [-6.148, 4.098, 17.678], [-14.906, 5.414, 19.058], [-12.433, 4.077, 18.845], [-10.046, 5.454, 18.984], [-17.772, 5.5, 19.11], [-14.914, 8.172, 19.062], [-12.502, 6.809, 18.81], [-10.054, 8.156, 18.972], [-17.786, 8.174, 19.107], [-16.332, 6.812, 21.114], [-13.739, 6.804, 21.141], [-11.164, 6.804, 21.131], [-8.59, 6.816, 21.129], [-16.337, 4.08, 21.096], [-13.74, 4.072, 21.166], [-11.164, 4.07, 21.146], [-8.588, 4.085, 21.103], [-15.048, 5.443, 23.192], [-12.454, 5.443, 23.192], [-9.861, 5.443, 23.192], [-17.641, 5.443, 23.192], [-15.048, 8.175, 23.192], [-12.454, 8.175, 23.192], [-9.861, 8.175, 23.192], [-17.641, 8.175, 23.192], [-16.344, 6.809, 25.137], [-13.751, 6.809, 25.137], [-11.158, 6.809, 25.137], [-8.565, 6.809, 25.137], [-16.344, 4.077, 25.137], [-13.751, 4.077, 25.137], [-11.158, 4.077, 25.137], [-8.565, 4.077, 25.137]]}, "structure_relaxed_by_DFT": {"cell_angstrom": [[0.0, 5.464, 0.0], [-10.372, 0.0, 0.0], [0.0, 0.0, 30.637]], "elements": ["Be", "O", "O", "Be", "O", "O", "Al", "Al", "O", "O", "O", "O", "Al", "Al", "Al", "Al", "O", "O", "O", "O", "Al", "Al", "O", "O", "Be", "O", "O", "Be", "Be", "O", "O", "Be", "O", "O", "Al", "Al", "O", "O", "O", "O", "Al", "Al", "Al", "Al", "O", "O", "O", "O", "Al", "Al", "O", "O", "Be", "O", "O", "Be", "Be", "O", "O", "Be", "O", "O", "Al", "Al", "O", "O", "O", "O", "Al", "Al", "Al", "Al", "O", "O", "O", "O", "Al", "Al", "O", "O", "Be", "O", "O", "Be", "Pd", "Pd", "Pd", "Pd", "Pd", "Pd", "Pd", "Pd", "Pd", "Pd", "Pd", "Pd", "Pd", "Pd", "Pd", "Pd", "Pd", "Pd", "Pd", "Pd", "Pd", "Pd", "Pd", "Pd", "Pd", "Pd", "Pd", "Pd", "Pd", "Pd", "Pd", "Pd"], "positions_angstrom": [[-4.685, 1.367, 5.5], [-4.823, 5.427, 5.797], [-4.823, 2.772, 5.797], [-7.535, 1.367, 6.229], [-9.052, 1.366, 6.188], [-9.594, 4.098, 6.244], [-0.918, 4.098, 6.787], [-5.936, 4.099, 6.508], [-2.63, 4.099, 6.742], [-2.621, 1.367, 6.972], [-7.116, 0.022, 6.949], [-7.116, 2.711, 6.95], [-9.011, 5.452, 7.374], [-9.011, 2.744, 7.374], [-3.685, 5.45, 7.411], [-3.685, 2.748, 7.412], [-0.466, 5.404, 7.964], [-0.466, 2.792, 7.964], [-4.872, 4.099, 7.986], [-4.85, 1.367, 8.235], [-1.513, 1.366, 8.574], [-6.643, 1.367, 8.639], [-8.539, 1.366, 8.664], [-8.842, 4.098, 8.751], [-0.083, 4.098, 8.95], [-2.877, 0.082, 9.176], [-2.877, 2.651, 9.176], [-5.576, 4.098, 9.389], [-3.826, 1.367, 9.554], [-6.537, 5.368, 9.787], [-6.537, 2.829, 9.787], [-9.226, 1.366, 10.092], [-0.539, 1.366, 10.186], [-0.815, 4.098, 10.292], [-2.761, 4.098, 10.375], [-7.964, 4.098, 10.407], [-4.586, 4.098, 10.731], [-4.471, 1.366, 10.99], [-8.955, 0.085, 11.11], [-8.955, 2.647, 11.11], [-0.453, 0.0, 11.482], [-0.453, 2.732, 11.482], [-5.639, 0.0, 11.482], [-5.639, 2.732, 11.482], [-2.326, 5.377, 11.872], [-2.326, 2.816, 11.872], [-6.8, 4.098, 11.97], [-6.691, 1.365, 12.232], [-3.32, 1.365, 12.546], [-8.519, 1.364, 12.591], [-0.093, 1.365, 12.688], [-0.374, 4.097, 12.799], [-2.047, 4.096, 12.858], [-4.737, 0.092, 13.176], [-4.736, 2.637, 13.176], [-7.475, 4.096, 13.394], [-5.701, 1.364, 13.572], [-8.416, 5.38, 13.777], [-8.416, 2.812, 13.777], [-0.763, 1.363, 14.072], [-2.423, 1.363, 14.198], [-2.724, 4.094, 14.286], [-4.654, 4.096, 14.348], [-9.788, 4.095, 14.426], [-6.451, 4.094, 14.715], [-6.393, 1.362, 14.97], [-0.457, 0.076, 15.079], [-0.457, 2.649, 15.079], [-2.308, 0.003, 15.502], [-2.308, 2.721, 15.502], [-7.604, -0.006, 15.532], [-7.605, 2.73, 15.531], [-4.166, 5.402, 15.938], [-4.165, 2.783, 15.941], [-8.701, 4.094, 15.962], [-8.628, 1.362, 16.182], [-5.287, 1.36, 16.43], [-10.353, 1.361, 16.361], [-1.823, 1.362, 16.695], [-2.209, 4.094, 16.728], [-3.791, 4.093, 16.873], [-6.464, 0.0, 17.081], [-6.464, 2.718, 17.081], [-6.107, 4.09, 17.645], [-14.902, 5.436, 19.043], [-12.411, 4.089, 18.811], [-10.049, 5.47, 18.97], [-17.77, 5.468, 19.068], [-14.901, 8.202, 19.043], [-12.499, 6.821, 18.778], [-10.046, 8.164, 18.97], [-17.762, 8.135, 19.066], [-16.34, 6.809, 21.071], [-13.737, 6.812, 21.114], [-11.166, 6.813, 21.116], [-8.587, 6.812, 21.086], [-16.349, 4.077, 21.056], [-13.746, 4.08, 21.136], [-11.17, 4.08, 21.121], [-8.587, 4.08, 21.062], [-15.046, 5.444, 23.136], [-12.453, 5.444, 23.136], [-9.86, 5.444, 23.136], [-17.639, 5.444, 23.136], [-15.046, 8.176, 23.136], [-12.453, 8.176, 23.136], [-9.86, 8.176, 23.136], [-17.639, 8.176, 23.136], [-16.342, 6.81, 25.081], [-13.749, 6.81, 25.081], [-11.156, 6.81, 25.081], [-8.563, 6.81, 25.081], [-16.342, 4.078, 25.081], [-13.749, 4.078, 25.081], [-11.156, 4.078, 25.081], [-8.563, 4.078, 25.081]]}, "notes_on_the_results": {"warnings": ["The first layer's atoms have moved sideways against one another by 0.6 Å in rms, so that layer has turned or rearranged under the rest of the film, and the results are for that structure. In PET-MAD this placing takes 1.08 J/m² to part, against a median of 1.08 for all 16."]}, "run_times": ["search of a film's placings with PET-MAD (116 atoms): 80 s on 16 vCPUs (Intel Xeon).", "r²SCAN+rVV10 relaxation of a slab, 5 runs (32 to 116 atoms): 82 to 229 s each on 16 vCPUs (AMD EPYC, Intel Xeon).", "r²SCAN+rVV10 levels of a slab (116 atoms): 75 s on 16 vCPUs (AMD EPYC)."]}